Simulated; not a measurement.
{"formula": "HgCdO2", "space_group": "C2/m", "property": "band gap under pressure", "method": {"name": "r²SCAN, from cells of slightly less and more volume with the shape and atoms relaxed, at 0 K", "program": "dft", "known_error": "In our tests of r²SCAN on nine mostly stiff crystals without moments, the gap's dE/d ln V was on average 1.0 eV from the measured one and its dE/dP 7 meV per GPa, though a soft crystal's error per GPa can be many times that."}, "notes": ["The slopes leave out spin–orbit coupling, which can change them.", "The remaining notes are on the crystal's structure and ground state.", "The gap of an oxide of Zn, Cd, In or tetravalent Sn in r²SCAN is often half the real one."], "caution": "Some of these results are doubtful; see the notes after them.", "structure": {"cell": {"a": 6.043, "b": 3.476, "c": 6.297, "beta": 101.27}, "sites": [["Hg", "2a", 0, 0, 0], ["Cd", "2d", 0, 0.5, 0.5], ["O", "4i", 0.129, 0, 0.3139]], "relaxed_in": "r²SCAN", "starting_structure": "a calculated one from the Materials Project"}, "values": {"gap_slope_with_pressure_meV_per_GPa": null, "gap_slope_with_log_volume_eV": null, "least_direct_gap_slope_with_log_volume_eV": null, "hydrostatic_bulk_modulus_GPa": null}, "ground_state": {"method": "r²SCAN", "program": "dft", "energy_above_hull_meV_per_atom": 0, "band_gap_eV": 0.95, "band_gap_with_spin_orbit_eV": 0.99, "magnetic_order": "none"}, "notes_on_the_results": {"notes": ["Under pressure the cell has a strain that costs next to nothing, so no slope is given.", "Its elastic constants didn't settle whether the structure is mechanically stable, and these results are for it with its symmetry kept."]}, "run_times": {"this_property": ["r²SCAN relaxation in a fixed cell, 5 runs (4 atoms, 576 k-points): from 11 s (2 steps) to 25 s (5 steps) on 4 vCPUs (AMD EPYC), summing to 89 s."]}}